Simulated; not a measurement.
{"material": "amorphous Si₅₆Ca₃₂Y₁₂ oxide", "nominal_atomic_percent": {"Ca": 12.21, "O": 61.83, "Si": 21.37, "Y": 4.58}, "how_its_cells_were_made": "The learned potential PET-MAD-S 1.6 cooled 6 melts of about 98 atoms (starting temperature 3500 to 4200 K) at 77 to 92 K/ps, with its pressure corrected to DFT's, to 45% of their starting temperature, and then to 300 K in a few ps. VASP, in r²SCAN+rVV10 without spin, then relaxed each glass's atoms and volume at 0 K. Springs kept the hot anions from pairing. So fast a quench leaves more disorder than a real glass has, and the composition may really crystallise or unmix.", "cell": "Number 1 of 6. One cell's values scatter about the glass's.", "atoms_in_the_cell": {"Ca": 12, "O": 60, "Si": 21, "Y": 4}, "structure": {"method": "A learned potential's quench, last relaxed in r²SCAN+rVV10 by our DFT code.", "cubic_cell_side_angstrom": 10.971, "positions_angstrom": {"Ca": [[2.51, 6.62, 3.84], [0.35, 4.03, 9.23], [3.25, 9.26, 7.03], [10.13, 8.4, 1.97], [4.54, 10.68, 10.52], [3.88, 3.47, 9.51], [0.93, 1.72, 1.53], [5.14, 2.08, 1.99], [7.11, 9.07, 1.37], [9.55, 9.38, 9.69], [8.14, 9.56, 5.87], [2.55, 7.11, 10.47]], "O": [[9.56, 0.34, 6.29], [9.76, 3.98, 2.75], [0.5, 8.64, 10.87], [3.1, 2.52, 5.42], [0.44, 8.51, 3.94], [2.25, 4.85, 10.64], [5.46, 3.89, 0.28], [4.02, 5.54, 8.07], [3.12, 8.7, 3.24], [3.77, 10.93, 5.24], [9.44, 1.46, 1.9], [6.95, 0.54, 1.28], [9.17, 10.1, 0.87], [0.59, 1.88, 6.3], [5.91, 10.4, 7.67], [4.83, 6.51, 10.34], [0.33, 0.19, 8.37], [6.65, 5.84, 8.4], [1.15, 4.89, 2.14], [7.33, 7.27, 5.42], [1.28, 1.49, 3.78], [4.2, 10.84, 1.92], [9.53, 5.9, 9.27], [5.2, 8.02, 8.19], [1.01, 3.92, 4.9], [10.76, 3.45, 0.39], [2.95, 2.97, 1.43], [3.45, 5.68, 1.92], [0.93, 10.31, 1.98], [7.65, 3.14, 1.33], [5.0, 1.74, 6.91], [7.97, 2.47, 3.89], [9.95, 4.7, 6.48], [10.06, 5.98, 0.94], [1.96, 2.27, 9.09], [9.69, 2.64, 8.31], [5.3, 1.5, 9.46], [0.64, 6.35, 5.18], [2.9, 9.15, 0.57], [8.16, 9.05, 3.62], [9.85, 8.01, 6.25], [5.48, 1.95, 4.41], [7.57, 5.43, 0.18], [8.77, 0.99, 10.24], [7.48, 1.46, 7.89], [5.08, 8.25, 1.57], [5.92, 4.18, 3.25], [7.57, 3.3, 9.67], [3.0, 10.73, 8.73], [1.42, 0.28, 10.7], [3.18, 6.96, 5.94], [7.87, 8.63, 8.04], [9.45, 6.84, 3.87], [7.11, 3.71, 5.85], [1.55, 5.12, 7.26], [6.39, 9.54, 10.1], [2.28, 7.5, 8.32], [1.16, 10.24, 6.1], [8.58, 7.81, 0.0], [7.15, 6.88, 2.63]], "Si": [[1.54, 2.4, 5.06], [8.43, 2.08, 9.11], [3.92, 9.25, 1.97], [10.65, 4.58, 1.51], [0.14, 0.32, 6.74], [8.93, 6.29, 10.71], [8.48, 0.56, 0.86], [5.88, 1.04, 8.05], [5.25, 6.45, 8.79], [7.89, 7.45, 3.91], [7.04, 3.91, 0.05], [1.75, 0.69, 9.11], [0.48, 4.98, 6.0], [8.71, 2.79, 2.48], [6.52, 3.28, 4.42], [2.52, 4.52, 1.25], [4.32, 1.43, 5.48], [6.41, 9.08, 8.58], [1.38, 9.81, 0.53], [2.75, 6.32, 7.33], [10.54, 7.55, 4.89]], "Y": [[1.84, 10.28, 4.02], [5.57, 5.99, 1.51], [8.35, 6.4, 7.24], [8.99, 2.62, 6.22]]}}, "density": {"method": "The volume that VASP's r²SCAN+rVV10 gave after the learned potential's quench.", "known_error": "It was 4% from the measured density (root mean square) in 45 oxide glasses and dense films.", "g_per_cm3": 3.0}, "thermal_conductivity": {"method": "Calculated by the harmonic theory of Allen and Feldman, in r²SCAN+rVV10 without spin, by our plane-wave PAW DFT code. That relaxed the cell's atoms again at its volume, to 0.003 eV/Å, and found its force constants by perturbation theory, at 500 eV and Γ. They were interpolated to 4×4×4 wavevectors, with the long-ranged forces of the Born charges. A mode's diffusivity sums its couplings to the others by the heat flux, and we gave that sum's delta function a Gaussian's standard deviation of 1.3 meV, which is four spacings of the lower half of the modes. The modes have Bose–Einstein statistics, and the structure is frozen at every temperature. Anharmonicity, the long free paths of sound waves, any electrons' heat and a film's interfaces are left out.", "known_error": "It usually reads low, and it failed its check on films. For about 55 bulk oxide glasses at room temperature, it gave a median 0.8 of the measured value, and 0.65 to 1.1 for eight in ten. About a quarter of those were measured as diffusivities, which we multiplied by our own heat capacities. For 19 oxide and nitride films the median was 0.8 too, but that range was 0.5 to 1.6, and it predicted the changes between one laboratory's films no better than assuming none. In–Zn and In–Ga–Zn oxides read 0.45 to 0.75, and no oxide of Hf or Zr could be checked. Other temperatures are nearly unchecked, and the cold values can be much lower still, as Si₃N₄'s was at 100 K.", "at_300_k_w_per_m_k": 0.766, "along_x_y_and_z_at_300_k_w_per_m_k": [0.797, 0.755, 0.746], "by_temperature_w_per_m_k": {"100 K": 0.431, "150 K": 0.571, "200 K": 0.661, "250 K": 0.722, "300 K": 0.766, "400 K": 0.825, "500 K": 0.861, "600 K": 0.884}}, "dielectric_response": {"method": "Perturbation theory in r²SCAN+rVV10 by our DFT code, on a shifted 2×2×2 mesh, with the ions' part from the harmonic modes at Γ. One soft mode can dominate that part in a cell.", "known_error": "These weren't themselves checked against measurements. In 356 oxide cells both constants were a median 2% above those of a method in VASP, whose static constant erred by about 25% against measured oxides. That one was 1.6 to 1.8 times too high for five of nine films with much La or Zr, and only 0.4 to 0.6 of the four highest measured constants, those of Nb₂O₅, SrTa₂O₆, LaLuO₃ and a bismuth borate.", "electronic_dielectric_constant": 2.7, "static_dielectric_constant": 8.07, "mean_born_charges_e": {"Ca": 2.37, "O": -1.79, "Si": 3.07, "Y": 3.65}}, "run_times": ["r²SCAN+rVV10 relaxation, perturbation theory with a field and Allen–Feldman sums in our DFT code (97 atoms): 381 s on 16 vCPUs (AMD EPYC)."]}